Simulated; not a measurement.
{"series": "Core levels of the products of the adsorption of SiH2 on hydroxylated SiO₂", "what_changes": "its form and face", "about": "These values are gathered from the members' own records, and the series may have further members that aren't given here. A pair of members is compared in the methods that have both. The methods disagree on it if two put it in opposite orders, each by more than any stated margin, and it's otherwise too close to tell if one is within that margin. Signs are counted likewise. A percentage is null where the mean size is within the margin. Agreement between methods doesn't show that they're right.", "quantities": [{"quantity": "Si 2p3/2 binding energy from the clean face's vacuum level, in eV", "methods_and_checks": ["Plane-wave PAW DFT in VASP 6.6.1, as the difference of total energies with and without a core hole, corrected on a surface for the hole's periodic images. Each functional takes the same structure, which r²SCAN+rVV10 in our DFT code relaxed, mostly from a learned potential's proposal. Each element's binding energies are tied to one measured line, so the functionals' agreement on their size shows little, and it's their changes between members that test them. The runs have a frozen core, and on our test molecules r²SCAN's 2p shifts of Al, Si, P and S were on average 6 to 7% larger than all-electron PySCF's, by up to 0.6 eV, and some metals' were off by as large a share or more. A small shift whose initial- and final-state parts nearly cancel can be off by a larger one. A member with unlike atoms of an element gives the sort that its note names. Unless the quantity names an element, that atom can be of another element from one member to the next, as the one that binds comes first. Outside metals each face has its own zero, its vacuum level, so a change of binding energy between faces includes that of their potentials, and spectra wouldn't show it as it stands. Members can differ in their site and coverage, and their own records have the known errors."], "members": [{"member": "α-cristobalite SiO₂(101) with 4.9 single silanols per nm²", "note": "2p3/2 of Si in SiH2, bonded to 2 H, and to O and Si of the surface; its sort is unchecked against measurements", "r²SCAN": 106.78, "HSE06": 106.85, "PBEsol": 106.73}, {"member": "amorphous SiO₂ with 4.1 OH per nm²", "note": "2p3/2 of Si in SiH2, bonded to 2 H, and to O and Si of the surface; its sort is unchecked against measurements", "r²SCAN": 107.07, "HSE06": 107.15, "PBEsol": 107.0}], "agreement": {"margin": 0.1, "all methods": {"on_each_member's_sign": {"agree": 2, "disagree": 0}, "on_each_pair's_order": {"agree": 1, "disagree": 0}}, "HSE06 against r²SCAN": {"on_each_member's_sign": {"agree": 2, "disagree": 0}, "on_each_pair's_order": {"agree": 1, "disagree": 0}, "mean_difference": 0.075, "mean_absolute_difference_as_percent_of_the_mean_size": 0.1, "mean_absolute_difference_in_changes_between_members_as_percent_of_their_mean_size": 3.4}, "PBEsol against r²SCAN": {"on_each_member's_sign": {"agree": 2, "disagree": 0}, "on_each_pair's_order": {"agree": 1, "disagree": 0}, "mean_difference": -0.06, "mean_absolute_difference_as_percent_of_the_mean_size": 0.1, "mean_absolute_difference_in_changes_between_members_as_percent_of_their_mean_size": 6.9}}}, {"quantity": "shift from free SiH2's Si bonded to 2 H, in eV", "methods_and_checks": ["Plane-wave PAW DFT in VASP 6.6.1, as the difference of total energies with and without a core hole, corrected on a surface for the hole's periodic images. Each functional takes the same structure, which r²SCAN+rVV10 in our DFT code relaxed, mostly from a learned potential's proposal. Each element's binding energies are tied to one measured line, so the functionals' agreement on their size shows little, and it's their changes between members that test them. The runs have a frozen core, and on our test molecules r²SCAN's 2p shifts of Al, Si, P and S were on average 6 to 7% larger than all-electron PySCF's, by up to 0.6 eV, and some metals' were off by as large a share or more. A small shift whose initial- and final-state parts nearly cancel can be off by a larger one. A member with unlike atoms of an element gives the sort that its note names. Unless the quantity names an element, that atom can be of another element from one member to the next, as the one that binds comes first. Outside metals each face has its own zero, its vacuum level, so a change of binding energy between faces includes that of their potentials, and spectra wouldn't show it as it stands. Members can differ in their site and coverage, and their own records have the known errors."], "members": [{"member": "α-cristobalite SiO₂(101) with 4.9 single silanols per nm²", "note": "2p3/2 of Si in SiH2, bonded to 2 H, and to O and Si of the surface; counted from free SiH2's Si bonded to 2 H; its sort is unchecked against measurements", "r²SCAN": -1.5, "HSE06": -1.46, "PBEsol": -1.68}, {"member": "amorphous SiO₂ with 4.1 OH per nm²", "note": "2p3/2 of Si in SiH2, bonded to 2 H, and to O and Si of the surface; counted from free SiH2's Si bonded to 2 H; its sort is unchecked against measurements", "r²SCAN": -1.22, "HSE06": -1.16, "PBEsol": -1.42}], "agreement": {"margin": 0.1, "all methods": {"on_each_member's_sign": {"agree": 2, "disagree": 0}, "on_each_pair's_order": {"agree": 1, "disagree": 0}}, "HSE06 against r²SCAN": {"on_each_member's_sign": {"agree": 2, "disagree": 0}, "on_each_pair's_order": {"agree": 1, "disagree": 0}, "mean_difference": 0.05, "mean_absolute_difference_as_percent_of_the_mean_size": 3.7, "mean_absolute_difference_in_changes_between_members_as_percent_of_their_mean_size": 7.1}, "PBEsol against r²SCAN": {"on_each_member's_sign": {"agree": 2, "disagree": 0}, "on_each_pair's_order": {"agree": 1, "disagree": 0}, "mean_difference": -0.19, "mean_absolute_difference_as_percent_of_the_mean_size": 14.0, "mean_absolute_difference_in_changes_between_members_as_percent_of_their_mean_size": 7.1}}}, {"quantity": "shift from the substrate's own line, of a surface atom that the species has changed, in eV", "methods_and_checks": ["Plane-wave PAW DFT in VASP 6.6.1, as the difference of total energies with and without a core hole, corrected on a surface for the hole's periodic images. Each functional takes the same structure, which r²SCAN+rVV10 in our DFT code relaxed, mostly from a learned potential's proposal. Each element's binding energies are tied to one measured line, so the functionals' agreement on their size shows little, and it's their changes between members that test them. The runs have a frozen core, and on our test molecules r²SCAN's 2p shifts of Al, Si, P and S were on average 6 to 7% larger than all-electron PySCF's, by up to 0.6 eV, and some metals' were off by as large a share or more. A small shift whose initial- and final-state parts nearly cancel can be off by a larger one. A member with unlike atoms of an element gives the sort that its note names. Unless the quantity names an element, that atom can be of another element from one member to the next, as the one that binds comes first. Outside metals each face has its own zero, its vacuum level, so a change of binding energy between faces includes that of their potentials, and spectra wouldn't show it as it stands. Members can differ in their site and coverage, and their own records have the known errors."], "members": [{"member": "α-cristobalite SiO₂(101) with 4.9 single silanols per nm²", "note": "2p3/2 of surface Si bonded to 3 O, and to Si of the species; its sort is unchecked against measurements", "r²SCAN": -0.86, "HSE06": -0.83, "PBEsol": -0.77}, {"member": "amorphous SiO₂ with 4.1 OH per nm²", "note": "2p3/2 of surface Si bonded to 3 O, and to Si of the species; its sort is unchecked against measurements", "r²SCAN": -0.83, "HSE06": -0.81, "PBEsol": -0.72}], "agreement": {"margin": 0.1, "all methods": {"on_each_member's_sign": {"agree": 2, "disagree": 0}, "on_each_pair's_order": {"agree": 0, "disagree": 0, "too_close_to_tell": 1}}, "HSE06 against r²SCAN": {"on_each_member's_sign": {"agree": 2, "disagree": 0}, "on_each_pair's_order": {"agree": 0, "disagree": 0, "too_close_to_tell": 1}, "mean_difference": 0.025, "mean_absolute_difference_as_percent_of_the_mean_size": 3.0, "mean_absolute_difference_in_changes_between_members_as_percent_of_their_mean_size": null}, "PBEsol against r²SCAN": {"on_each_member's_sign": {"agree": 2, "disagree": 0}, "on_each_pair's_order": {"agree": 0, "disagree": 0, "too_close_to_tell": 1}, "mean_difference": 0.1, "mean_absolute_difference_as_percent_of_the_mean_size": 11.8, "mean_absolute_difference_in_changes_between_members_as_percent_of_their_mean_size": null}}}]}